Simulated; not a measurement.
{"formula": "Ti2RhZn", "space_group": "P4/mmm", "property": "orbital make-up of the electronic states", "method": {"name": "r²SCAN, with Löwdin's projections of the states", "program": "our DFT code", "known_error": "In our tests on 61 crystals, our DFT code and VASP agreed within 0.05 eV on a centre and 1 point on a share nine times in ten, but another choice of orbitals often changes a share by 10 to 60% of itself, and typically moves a centre by 0.1 eV, or by 0.3 for an early metal's d and 0.7 for a metal's p."}, "notes": ["Our DFT code projects the states on free atoms' orbitals, made orthogonal by Löwdin's method, and our own script averages over energy, so counts and shares are approximate.", "A shell's centre is the mean energy of the middle 80% of its filled states, over all its element's atoms, and its marks are the means around their 10% and 90% points. Its count includes its share of the bonds, so a formally empty shell has one too.", "In our tests against measurement (in arXiv:1505.05245 and arXiv:2007.11150), r²SCAN put the d states of Zn and Cd 1.6 to 3.2 eV too high.", "Energies are from the Fermi level, and states are counted down to −12 eV, or −17 for Ti 3d and Zn 3d. A shell may have gaps between its marks, so its centre is a mean and needn't be a level. Weight in a distant band can pull a mark far out, and the centre too.", "Densities of states are of both spins, and are converged to about 5%, except beside narrow peaks and in dips. Those at the Fermi level are averaged over about 0.1 eV, so beside a steep edge they take in its tail.", "The rest of the states lies in shells that aren't named, such as most elements' outer s, or in no orbital, as between the atoms. Most metals' empty p shells aren't projected on, so their neighbours' counts and shares take in part of that weight."], "values": {"filled_shells": {"Ti 3d": {"electrons_per_atom": 3.0, "centre_eV": -2.08, "lower_mark_eV": -4.7, "upper_mark_eV": -0.3}, "Rh 4d": {"electrons_per_atom": 8.3, "centre_eV": -3.44, "lower_mark_eV": -4.5, "upper_mark_eV": -2.0}, "Zn 3d": {"electrons_per_atom": 9.9, "centre_eV": -7.58, "lower_mark_eV": -7.7, "upper_mark_eV": -7.4}}, "states_at_the_fermi_level_per_eV_per_atom": 0.76, "mean_states_per_eV_per_atom_in_ranges_from_the_fermi_level": {"−1.5 to 0 eV": 0.67, "−0.3 to 0 eV": 0.66, "0 to 0.3 eV": 1.01, "0 to 1.5 eV": 1.41}, "shares_at_the_fermi_level_percent": {"Ti 3d": 66, "Rh 4d": 21, "the rest": 12}, "states_at_the_fermi_level_per_eV_per_atom_of_its_element": {"Ti 3d": 1.0, "Rh 4d": 0.65, "Zn 3d": 0.008}}, "structure": {"cell": {"a": 4.34, "c": 3.184}, "sites": [["Ti", "2e", 0, 0.5, 0.5], ["Rh", "1a", 0, 0, 0], ["Zn", "1c", 0.5, 0.5, 0]], "relaxed_in": "r²SCAN", "starting_structure": "a calculated one from the Alexandria database"}, "ground_state": {"method": "r²SCAN", "program": "our DFT code", "energy_above_hull_meV_per_atom": 89, "magnetic_order": "none"}, "notes_on_the_results": {"notes": ["Within 1.5 eV of the Fermi level the density of states, per eV and atom and averaged over about 0.1 eV, is highest (2.18) at +0.85 eV. It stays above half of that from +0.23 to +1.28 eV. Within 1.5 eV of the Fermi level it is lowest (0.55) at −1.30 eV."]}, "run_times": {"this_property": ["Our DFT code, r²SCAN single point with density of states (4 atoms, 704 k-points, 4,725-point k-mesh for the density of states): 13 s on 4 vCPUs (AMD EPYC)."]}}